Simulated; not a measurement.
{"formula": "SrCaPb", "space_group": "Pnma", "property": "band gap", "method": {"name": "HSE06, without phonons or spin–orbit coupling, but for the values that name the coupling", "program": "dft", "known_error": "In our tests on 56 compounds of Tl, Pb or Bi, HSE06 without spin–orbit coupling missed the measured gap by 0.5 eV on average, and was usually too wide."}, "notes": ["The change that spin–orbit coupling makes to the gap is from HSE06 made self-consistent with it.", "In our tests on 16 gaps under 4 eV, HSE06 with the coupling was 0.2 eV narrower than measured on average, and it can be 1 eV narrower in an ionic crystal."], "structure": {"cell": {"a": 8.515, "b": 5.21, "c": 9.663}, "sites": [["Sr", "4c", 0.0209, 0.25, 0.1819], ["Ca", "4c", 0.1487, 0.25, 0.5715], ["Pb", "4c", 0.2648, 0.25, 0.8919]], "relaxed_in": "r²SCAN", "starting_structure": "a measured one from the Crystallography Open Database"}, "values": {"band_gap_eV": 0.64, "gap_type": "direct", "valence_top_at": "Γ", "conduction_bottom_at": "Γ", "least_direct_gap_eV": 0.64, "band_gap_with_spin_orbit_eV": 0.43, "least_direct_gap_with_spin_orbit_eV": 0.43}, "ground_state": {"method": "r²SCAN", "program": "dft", "energy_above_hull_meV_per_atom": 0, "band_gap_eV": 0.59, "band_gap_with_spin_orbit_eV": 0.41, "magnetic_order": "none"}, "notes_on_the_results": {"notes": ["The coupling changes the ground state's gap, and its direct gaps on average, by so little that the bands are taken not to be inverted by it."]}, "run_times": {"this_property": ["HSE06 single point with band energies (12 atoms, 54 k-points, bands at 8 k-points): 38 s on 32 vCPUs (AMD EPYC).", "HSE06 single point with band energies, 2 runs (12 atoms): 25 s (8 k-points, bands at 6 k-points) and 29 s (24 k-points, bands at 5 k-points) on 16 vCPUs (AMD EPYC).", "HSE06+SOC single point with band energies (12 atoms, 24 k-points, bands at 1 k-point): 2.0 min on 32 vCPUs (AMD EPYC).", "Together these used 98 vCPU-minutes."]}}